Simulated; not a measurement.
{"formula": "VNi15Sb4", "space_group": "P4/mmm", "property": "relaxed structure and formation energy", "method": {"name": "r²SCAN", "program": "dft", "known_error": "On magnetic metals in our tests, it missed measured formation enthalpies by 0.08 eV per atom and volumes by 2% on average. Its competing phases and elements may have used any of our builds. Put on one zero, their energies agreed within 0.13 meV per atom in nine of ten, but about one magnetic run in fifty ended in another state."}, "notes": ["A learned potential took the relaxation's first steps, and DFT finished it. No distortion of lower symmetry was looked for, except any that an order of spins or orbitals brings, so the crystal may be unstable against one.", "The values with spin–orbit coupling rest on a further run, with no atom moved and the spins started along c. All the others leave it out.", "The hull is built from a list of measured and predicted phases of these elements, in the same method. Most of those were relaxed by a learned potential and then loosely by DFT, which in a few left the potential's cell as it was.", "In our tests the cohesive energies of 22 transition metals missed by 0.4 eV per atom on average, and a compound carries its elements' errors in proportion.", "The states at the Fermi level are averaged over about 0.1 eV.", "A label such as Ni1 counts that element's sites, in the structure's order.", "The formation energy is relative to bcc V, ferromagnetic fcc Ni and rhombohedral Sb.", "Our list of phases has no other structure of this formula, so none was compared."], "caution": "Some of these results are doubtful; see the notes after them.", "values": {"formation_energy_eV_per_atom": -0.105, "energy_above_hull_meV_per_atom": 42, "cohesive_energy_eV_per_atom": 4.34, "band_gap_eV": 0.0, "states_at_fermi_level_per_eV_per_atom": 0.82, "unenhanced_sommerfeld_coefficient_mJ_per_K2_per_mol_of_atoms": 1.94, "density_g_per_cm3": 9.61, "volume_Å3_per_atom": 12.25, "magnetic_order": "ferromagnetic", "kind_of_order_is_decided_in_this_method": false, "net_moment_μB_per_formula_unit": 1.64, "formation_energy_with_spin_orbit_eV_per_atom": -0.102, "band_gap_with_spin_orbit_eV": 0.0, "states_at_fermi_level_with_spin_orbit_per_eV_per_atom": 0.83, "dimensions_of_bonding": 3, "is_polar": false, "nearest_neighbours_Å": {"Ni–Ni": 2.46, "V–Ni": 2.46, "Ni–Sb": 2.59}, "neighbours": {"V": "12 Ni (8 at 2.46 and 4 at 2.59 Å) [cuboctahedron]", "Ni1": "8 Ni at 2.46 Å and 4 V at 2.59 Å [cuboctahedron]", "Ni2, Ni4 and Ni6": "8 Ni at 2.59 to 2.62 Å and 4 Sb at 2.59 to 2.61 Å [cuboctahedron]", "Ni3": "4 Sb at 2.59 Å and 8 Ni (4 at 2.62 and 4 at 2.64 Å) [cuboctahedron]", "Ni5": "2 V at 2.46 Å, 8 Ni (2 at 2.46, 4 at 2.59 and 2 at 2.64 Å) and 2 Sb at 2.64 Å [cuboctahedron]", "Sb1 and Sb2": "12 Ni at 2.59 to 2.64 Å [cuboctahedron]"}, "shortest_distances_of_other_pairs_Å": {"V–Sb": 3.54, "V–V": 3.67, "Sb–Sb": 3.67}, "lowest_mixture_of_other_formulas": [{"formula": "NiSb", "space_group": "P6_3/mmc", "share_of_atoms": 0.4, "formation_energy_eV_per_atom": -0.255, "structure_is_from": "the Materials Project"}, {"formula": "Ni", "share_of_atoms": 0.4}, {"formula": "VNi3", "space_group": "I4/mmm", "share_of_atoms": 0.2, "formation_energy_eV_per_atom": -0.223, "structure_is_from": "the Materials Project"}], "energy_above_that_mixture_meV_per_atom": 42}, "structure": {"cell": {"a": 3.665, "c": 18.241}, "sites": [["V", "1a", 0, 0, 0], ["Ni", "1c", 0.5, 0.5, 0], ["Ni", "2e", 0, 0.5, 0.5], ["Ni", "2h", 0.5, 0.5, 0.1938], ["Ni", "2h", 0.5, 0.5, 0.3984], ["Ni", "4i", 0, 0.5, 0.0897], ["Ni", "4i", 0, 0.5, 0.2961], ["Sb", "2g", 0, 0, 0.194], ["Sb", "2g", 0, 0, 0.3978]], "relaxed_in": "r²SCAN", "before_relaxation": {"source": "a calculated one from the Alexandria database", "space_group": "P4/mmm", "cell": {"a": 3.706, "c": 18.415}, "sites": [["V", "1a", 0, 0, 0], ["Ni", "1c", 0.5, 0.5, 0], ["Ni", "2e", 0, 0.5, 0.5], ["Ni", "2h", 0.5, 0.5, 0.1939], ["Ni", "2h", 0.5, 0.5, 0.3983], ["Ni", "4i", 0, 0.5, 0.0899], ["Ni", "4i", 0, 0.5, 0.2962], ["Sb", "2g", 0, 0, 0.1944], ["Sb", "2g", 0, 0, 0.3979]]}}, "notes_on_the_results": {"notes": ["The magnetic order is undecided, since the lowest states are too close to rank with confidence. DFT often gives a metal weak moments that the real one lacks, so this one's may not be real."]}, "run_times": {"relaxation_and_ground_state": ["The learned potential PET-OMat, first guess at the structure, which DFT may not use (20 atoms): 10 s on 4 vCPUs (AMD EPYC).", "r²SCAN single point, 2 runs (20 atoms): 27 s (256 k-points, light settings) and 49 s (36 k-points, spin-polarised) on 4 vCPUs (Intel Xeon).", "r²SCAN single point, 34 runs: from 13 s (20 atoms, 900 k-points) to 3.9 min (20 atoms, 256 k-points, spin-polarised, light settings) on 16 vCPUs, summing to 48 min.", "r²SCAN relaxation (20 atoms, 144 k-points, spin-polarised, 5 steps): 51 s on 16 vCPUs (Intel Xeon).", "r²SCAN single point with band energies (20 atoms, 900 k-points, bands at 124 k-points, spin-polarised): 1.9 min on 16 vCPUs (Intel Xeon).", "r²SCAN single point with density of states (20 atoms, 98 k-points, 784-point k-mesh for the density of states, spin-polarised): 46 s on 16 vCPUs (Intel Xeon).", "r²SCAN+SOC single point with density of states (20 atoms, 98 k-points, 784-point k-mesh for the density of states): 3.2 min on 16 vCPUs (Intel Xeon).", "Together these used 15 vCPU-hours."]}}